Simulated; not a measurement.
{"formula": "BiSiTe3", "space_group": "P-31m", "property": "point defect", "of": {"defect": "N on Te's site"}, "method": {"name": "HSE06 supercell at one k-point, with the atoms held where r²SCAN+rVV10 left them after a search in PBEsol, and corrected for its size", "program": "VASP 6.6.1, with our DFT code for the band gap and the permittivities, and pydefect 0.10.1 for the correction", "known_error": "Only two deep acceptors' levels were checked, which were 0.06 and 0.13 eV deeper than measured."}, "notes": ["Charges from +3 to −1 were calculated, in a supercell of 50 atoms whose images lie 10.3 Å apart. There, at one mean-value k-point, away from Γ, VASP relaxed 15 defect structures with PBEsol, and then, with r²SCAN+rVV10, the best at each charge that the defect held. A relaxation stops, often at its first step in the second functional, once it is predicted to gain under 4 meV more in the first or 8 meV in the second, and that gain is counted. One that runs out of steps may have up to 50 meV left. The size correction (after Kumagai and Oba) uses a static permittivity of 10 to 34 by axis.", "Only the nearest neighbours are listed, so longer bonds may be left out.", "A shallow level's depth isn't the hybrid's own, since the model takes its mass and permittivity from the study in r²SCAN.", "The remaining notes are on the crystal's structure and ground state.", "The ground state's two gaps alone don't show whether spin–orbit coupling has inverted the bands.", "Without spin–orbit coupling, the gap in r²SCAN+rVV10 of a compound of Pb, Bi or Po can be far wider than the real one, as it is in PbTe and Bi₂Te₃.", "With spin–orbit coupling a gap in r²SCAN+rVV10 is usually too narrow, unless the bands are inverted, so it needn't be nearer the real one than the gap without."], "caution": "Some of these results are doubtful; see the notes after them.", "values": {"host_band_gap_eV": 1.18, "stable_charges": [0, -1], "transition_levels": [{"charges": "0/-1", "above_valence_band_eV": 0.02, "below_conduction_band_eV": 1.16, "kind": "shallow acceptor"}]}, "structure": {"cell": {"a": 7.294, "c": 7.306}, "sites": [["Bi", "2c", "1/3", "2/3", 0], ["Si", "2e", 0, 0, 0.1584], ["Te", "6k", 0.3265, 0, 0.2725]], "relaxed_in": "r²SCAN+rVV10", "starting_structure": "a calculated one, made by putting other elements into a structure from the Materials Project or the Crystallography Open Database and relaxing it with the learned potential PET-OMat"}, "ground_state": {"method": "r²SCAN+rVV10", "program": "our DFT code", "energy_above_hull_meV_per_atom": 0, "magnetic_order": "none"}, "notes_on_the_results": {"notes": ["VASP then ran HSE06 on two of the defect's structures and on the perfect cell, with the atoms held. Those are the states that were stable in r²SCAN or might become so, and the hybrid hasn't tested any other charge. The valence-band top is the perfect cell's highest level, moved by r²SCAN's step from its k-point to the true top, and the gap of 1.2 eV is HSE06's by our DFT code. These values leave out spin–orbit coupling, which narrows the ground state's gap by 0.71 eV.", "As the Fermi level rises through the gap, the defect's charge goes from 0 to −1. (0/−1) is shallow: no deeper state of its hole was found, and a hydrogen-like model with a calculated band mass of 0.69 free-electron masses binds it by roughly 0.018 eV. No positive state was found to be stable in the gap.", "Counting from the valence-band top, the study from r²SCAN+rVV10's energies, in the same gap, has (0/−1) shallow, about 0.018 eV from the valence-band top by a hydrogen-like model.", "At a charge of −1, it has 1 Si at 1.71 Å, where Te had 1 Si at 2.52 Å, and lies 1.1 Å off the site.", "In HSE06 some of the charge is in a band at a charge of 0, so that state is left out.", "These further numbers aren't settled. A state at a charge of 0 isn't counted, since some of the charge is in a band. If it is counted, then by HSE06's own states, at 0 and −1, (0/−1) lies 0.18 eV inside the valence band. The energy of so spread a hole depends on the cell. At its one k-point, the perfect crystal's highest filled level lies 0.29 eV below the valence-band top, and the hole gains up to 0.08 eV by exchange with itself."]}, "run_times": {"this_property": ["Our DFT code, r²SCAN single point, 2 runs (10 atoms): 8 s (4×4×4 k-mesh) and 16 s (5×5×5 k-mesh) on 4 vCPUs (Intel Xeon).", "Our DFT code, r²SCAN single point with band energies, 3 runs (10 atoms, 4×4×4 k-mesh): from 8 s (bands at 10 k-points) to 12 s (bands at 34 k-points) on 4 vCPUs, summing to 29 s.", "Our DFT code, HSE06 single point with band energies (10 atoms, 4×4×4 k-mesh, bands at 2 k-points): 2.0 min on 16 vCPUs (Intel Xeon).", "Our DFT code, r²SCAN DFPT Γ-point phonons, permittivity and Born charges with their ground state (10 atoms, 81 k-points, 375-point k-mesh for the density and further k-points of its own for the field's response): 5.4 min on 4 vCPUs (AMD EPYC).", "pydefect, finite-size charge corrections, 17 runs: 2 to 3 s each on 4 vCPUs, summing to 45 s.", "Its runs, timed or not, include those on the perfect crystal, and the semilocal search for the defect's structures."]}}